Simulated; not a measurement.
{"step": "Si(CH3)(OC(CH3)(CHC(CH3)(O)))* → acac* + SiCH3*", "abbreviations": {"acac": "acetylacetonate, C5H7O2"}, "face": "Pt(111)", "about": "Part of a network of reactions for the thermal atomic layer deposition of Pt on itself. The slab was cut from the crystal at rev-vdW-DF2's lattice (a = 3.954 Å), and is 6.8 Å thick, with its lowest 50% of atoms held. In rev-vdW-DF2's tests of this slab with Cl, CO and an adatom, a finer k-mesh than the energies' moved an energy of adsorption by up to 0.02 eV (1.5%), a wider cell (where the site was the same) by 0.03 eV (1.7%), and more held layers by 0.04 eV (2.7%), where the percentages are of those energies' mean size.", "method": "Plane-wave PAW DFT in our DFT code. rev-vdW-DF2 made the structures and vibrations, from starts that learned potentials proposed, and r²SCAN+rVV10, optB88-vdW and RPBE are single points on those structures. optB88-vdW is close kin to rev-vdW-DF2, so their agreement shows little, and RPBE has no dispersion, so it binds large fragments too weakly. A star marks what is adsorbed. Each fragment is alone in its cell on a clean face, where a film that grows is crowded and rough. Energies are electronic, with no zero-point energy unless they say so. The slab is Pt76, with its lowest 38 atoms held, in a cell of 1.29 nm² by 25 Å, with a dipole correction. Its k-mesh is 2×2 shifted for structures and 3×3 shifted for energies, which are extrapolated from a Gaussian smearing of 0.2 eV. Each energy had a search for lower electronic states. rev-vdW-DF2's also tested for a magnet, and the other methods have spin only where it found one. Wavenumbers are with the slab held still, so by the reduced mass the stretch of a bond to one of its atoms is too low, by up to about half where that atom is much the lighter. Reactants and products are each at their lowest found, and apart, from runs that aren't among those timed here. Atoms count as bonded within 1.22 times the sum of their covalent radii plus 0.1 Å, and hollows of different stacking aren't told apart.", "search": "The learned potential PET-MAD began 18 scans and 40 guesses with the bonds half made, and refined the lowest, which it also tried at 24 other places. Another learned potential climbed from 32 copies of the lowest tops. DFT tried 3 of the lowest paths, and a lower one may exist. Moves between sites and conformers are taken to be faster than the step. One calculator jumped between all these structures, which is the likely cause of any warning on its trajectory's energy.", "known_errors": ["Against 15 barriers of small molecules on Ru, Rh, Ir and NiAl, derived from measurements (three are those of functionals that match molecular beams, one of them RPBE), the mean absolute error was 0.41 eV (46% of the mean size) in rev-vdW-DF2, 0.50 (55%) in r²SCAN+rVV10, 0.35 (39%) in optB88-vdW and 0.16 (18%) in RPBE. On average rev-vdW-DF2 put the 7 from the gas 0.56 eV (77%) too low, the 5 splittings on the surface 0.29 eV (31%) too low and the 3 recombinations 0.28 eV (22%) too high. In rev-vdW-DF2, 29 differences between them of over 0.2 eV (0.87 on average) were 58% off, and 86% had the right sign. So rev-vdW-DF2 missed our pass mark (0.2 eV and 25%, with differences under 50% off and 85% right in sign). RPBE met it. Trends between faces are barely tested. No measured case had a halogen, a precursor or a large ligand, or was on Mo or a silicide.", "A random 162 steps were searched again on PET-MAD alone, about three times as hard and from another seed. In rev-vdW-DF2 its top was over 0.1 eV lower (about 14% of a typical barrier) in 24, and that much higher in 11. Only 10 of the lower ones were converged saddles that lead to the products, and those were at most 0.5 eV lower.", "As a test of the program alone, VASP made r²SCAN+rVV10 single points on the same structures for 1099 steps of smaller fragments without spin. Its barriers differed from our DFT code's by a mean 0.004 eV (0.6% of their mean size), and by at most 0.03."], "outcome": "The top is a saddle that was converged on DFT's forces, with a negative curvature along its mode. DFT relaxations from its two sides gave the structures before and after it. Those could stop at 0.05 eV/Å, so either may be a shelf and no true minimum.", "top_above_the_reactants_eV": {"rev-vdW-DF2": 0.96, "r²SCAN+rVV10": 1.08, "optB88-vdW": 0.94, "RPBE": 0.66, "range": "0.42 eV, 46% of their mean size (0.14 eV without RPBE)"}, "reaction_energy_eV": {"rev-vdW-DF2": 0.63, "r²SCAN+rVV10": 0.6, "optB88-vdW": 0.7, "RPBE": 0.46, "range": "0.24 eV, 40% of their mean size (0.10 eV without RPBE)", "signs": "agree"}, "rates": {"about": "By transition-state theory, at kT/h over the highest in free energy of the top and the two sides, with no tunnelling, diffusion or count of equivalent paths. Where two fragments meet, a constant is per site, and is to be multiplied by both coverages. The adsorbate's atoms vibrate harmonically on a rigid slab, with imaginary modes and those under 50 cm⁻¹ raised to that, which understates the entropy of what is loosely bound.", "°C": [200, 300, 400], "forward": {"rev-vdW-DF2_zero_point_change_to_the_top_eV": -0.04, "rev-vdW-DF2_prefactor_over_the_top_at_300_°C_per_s": "3.3e+13", "log10_rate_constant_per_s": {"rev-vdW-DF2": [3.6, 5.4, 6.7], "r²SCAN+rVV10": [2.4, 4.4, 5.8], "optB88-vdW": [3.9, 5.6, 6.8], "RPBE": [6.9, 8.1, 9.0], "range": [4.5, 3.7, 3.2], "range_without_RPBE": [1.5, 1.2, 1.0]}}, "backward": {"rev-vdW-DF2_zero_point_change_to_the_top_eV": -0.01, "rev-vdW-DF2_prefactor_over_the_top_at_300_°C_per_s": "1.8e+13", "log10_rate_constant_per_s": {"rev-vdW-DF2": [9.7, 10.4, 10.8], "r²SCAN+rVV10": [8.3, 9.2, 9.8], "optB88-vdW": [10.7, 11.2, 11.5], "RPBE": [11.3, 11.7, 11.9], "range": [3.0, 2.5, 2.1], "range_without_RPBE": [2.4, 2.0, 1.7]}}}, "in_rev-vdW-DF2": {"apart": {"Si(CH3)(OC(CH3)(CHC(CH3)(O)))*": "Si to 3 Pt; C to 1 Pt (×2); O to 1 Pt", "acac*": "O to 1 Pt (×2); C to 1 Pt (×2)", "SiCH3*": "Si to 3 Pt"}, "along_the_path": {"before": {"eV_against_the_top_on_the_structures_mesh": -0.74, "parting_Si5–O6_Å": 1.68, "bonded": "Si to 3 Pt; C to 1 Pt (×2); O to 1 Pt"}, "top": {"eV_against_the_top_on_the_structures_mesh": 0.0, "parting_Si5–O6_Å": 2.38, "bonded": "Si to 3 Pt; C to 1 Pt; O to 1 Pt"}, "after": {"eV_against_the_top_on_the_structures_mesh": -0.07, "parting_Si5–O6_Å": 3.38, "bonded": "Si to 3 Pt; C to 1 Pt; O to 1 Pt"}}, "at_the_top": {"bonds_to_the_slab_Å": {"Si5–Pt(s)": [2.3, 2.31, 2.41], "C12–Pt(s)": [2.1], "O19–Pt(s)": [2.17]}, "own_bonds_Å": {"C1–Si5": 1.87, "O6–C7": 1.25, "C7–C8": 1.5, "C7–C12": 1.5, "C12–C14": 1.51, "C14–C15": 1.5, "C14–O19": 1.24}, "bader_charge_e": 1.27, "bader_charges_e": {"C1": -0.71, "Si5": 2.07, "O6": -1.16, "C7": 0.88, "C8": -0.0, "C12": -0.09, "C14": 0.9, "C15": 0.0, "O19": -1.04}, "work_function_eV": {"clean": 5.95, "with_it": 4.39}, "d_band_centre_of_the_bonded_atoms_when_clean_eV": -2.18, "largest_move_of_a_slab_atom_Å": 0.17, "wavenumbers_cm-1": "89i 46 76 84 87 114 127 135 151 168 172 184 189 216 263 266 308 371 439 489 564 601 660 713 735 770 788 875 913 946 966 1000 1007 1128 1172 1206 1257 1329 1331 1387 1388 1391 1407 1411 1419 1528 1578 2904 2906 2944 2950 2965 3010 3027 3040 3049 3061", "structure_Å": "C1 0.00 0.00 3.45; H2 -0.09 0.87 4.12; H3 1.04 -0.35 3.41; H4 -0.63 -0.82 3.82; Si5 -0.53 0.45 1.72; O6 -2.18 1.69 2.90; C7 -3.37 2.04 2.75; C8 -3.79 3.41 3.20; H9 -4.67 3.77 2.65; H10 -4.06 3.34 4.27; H11 -2.96 4.12 3.10; C12 -4.43 1.10 2.26; H13 -5.42 1.47 2.59; C14 -4.28 -0.28 2.84; C15 -4.15 -0.38 4.33; H16 -3.14 -0.04 4.62; H17 -4.87 0.29 4.83; H18 -4.29 -1.41 4.66; O19 -4.30 -1.35 2.21; Pt(s) 0.25 1.93 0.13; Pt(s) -2.05 0.15 0.01; Pt(s) 0.56 -0.96 0.09; Pt(s) -4.58 1.31 0.17; Pt(s) -4.30 -1.52 0.05"}}, "run_times": ["a search for a fragment's poses with the learned potential PET-MAD (95 atoms): 802 s on 16 vCPUs (AMD EPYC).", "a search for a step's saddles with the learned potential PET-MAD (95 atoms): 1,365 s on 16 vCPUs (AMD EPYC).", "rev-vdW-DF2 search for a saddle and its ends in our DFT code, with the learned potential PET-MAD choosing the steps (95 atoms): 1,080 s on 16 vCPUs (AMD EPYC).", "rev-vdW-DF2 relaxation of a slab in our DFT code (76 atoms): 85 s on 16 vCPUs (Intel Xeon).", "rev-vdW-DF2 single point on a slab in our DFT code, with a search for lower electronic states, 3 runs (76 to 95 atoms): 26 to 668 s each on 16 vCPUs (AMD EPYC, Intel Xeon).", "r²SCAN+rVV10 single point on a slab in our DFT code, with a search for lower electronic states, 2 runs (76 to 95 atoms): 201 to 225 s each on 16 vCPUs (AMD EPYC).", "optB88-vdW single point on a slab in our DFT code, with a search for lower electronic states, 2 runs (76 to 95 atoms): 106 to 136 s each on 16 vCPUs (AMD EPYC).", "RPBE single point on a slab in our DFT code, with a search for lower electronic states, 2 runs (76 to 95 atoms): 87 to 88 s each on 16 vCPUs (Intel Xeon).", "searches for saddles and their ends with a learned potential, and not DFT (95 atoms): 34 s on one shared H100.", "rev-vdW-DF2 force constants of an adsorbate by finite differences in our DFT code, 4 runs (95 atoms): 865 to 1,308 s each on 16 vCPUs (AMD EPYC, Intel Xeon)."]}